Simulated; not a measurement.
{"formula": "NbMn4Fe", "space_group": "F-43m", "property": "relaxed structure and formation energy", "method": {"name": "r²SCAN", "program": "dft", "known_error": "On magnetic metals in our tests, it missed measured formation enthalpies by 0.08 eV per atom and volumes by 2% on average. Its competing phases and elements may have used any of our builds. Put on one zero, their energies agreed within 0.13 meV per atom in nine of ten, but about one magnetic run in fifty ended in another state."}, "notes": ["A learned potential took the relaxation's first steps, and DFT finished it. No distortion of lower symmetry was looked for, except any that an order of spins or orbitals brings, so the crystal may be unstable against one.", "The hull is built from a list of measured and predicted phases of these elements, in the same method. Most of those were relaxed by a learned potential and then loosely by DFT, which in a few left the potential's cell as it was.", "In our tests the cohesive energies of 22 transition metals missed by 0.4 eV per atom on average, and a compound carries its elements' errors in proportion.", "The states at the Fermi level are averaged over about 0.1 eV.", "The formation energy is relative to bcc Nb, antiferromagnetic δ-Mn (lower in r²SCAN than its usual form) and ferromagnetic bcc Fe.", "Our list of phases has no other structure of this formula, so none was compared.", "r²SCAN puts the magnetic metals Cr, Fe and Co too low in energy beside many of their compounds, so one that has been made can seem unstable, most of all where that element is among its competing phases. In our tests, the formation energies of CoSb, Co₂P, Zr₂Co, HfCo₂, FeGe, FeSi and Cr₃Si lay about 0.1 to 0.2 eV per atom above measured ones, but those of Pt's alloys with Cr or Fe (CrPt₃, FePt, FePt₃ and Fe₃Pt) lay about as far below.", "r²SCAN can give a metal moments that are too large, or that the real one lacks, and can choose the wrong order."], "caution": "Some of these results are doubtful; see the notes after them.", "values": {"formation_energy_eV_per_atom": 0.126, "energy_above_hull_meV_per_atom": 161, "cohesive_energy_eV_per_atom": 3.88, "band_gap_eV": 0.0, "states_at_fermi_level_per_eV_per_atom": 0.69, "unenhanced_sommerfeld_coefficient_mJ_per_K2_per_mol_of_atoms": 1.62, "density_g_per_cm3": 7.69, "volume_Å3_per_atom": 13.26, "magnetic_order": "antiferromagnetic", "kind_of_order_is_decided_in_this_method": true, "net_moment_μB_per_formula_unit": 0.0, "dimensions_of_bonding": 3, "is_polar": false, "nearest_neighbours_Å": {"Mn–Mn": 2.38, "Mn–Fe": 2.83, "Nb–Mn": 2.83}, "neighbours": {"Nb": "12 Mn at 2.83 Å and 4 Fe at 2.96 Å", "Mn": "6 Mn (3 at 2.38 and 3 at 2.45 Å), 3 Fe at 2.83 Å and 3 Nb at 2.83 Å [icosahedron]", "Fe": "12 Mn at 2.83 Å and 4 Nb at 2.96 Å"}, "lowest_mixture_of_other_formulas": [{"formula": "NbMn2", "space_group": "Ama2", "share_of_atoms": 0.375, "formation_energy_eV_per_atom": -0.037}, {"formula": "Mn", "share_of_atoms": 0.375}, {"formula": "NbMnFe4", "space_group": "F-43m", "share_of_atoms": 0.25, "formation_energy_eV_per_atom": -0.086, "structure_is_from": "Alexandria"}], "energy_above_that_mixture_meV_per_atom": 161}, "structure": {"cell": {"a": 6.827}, "sites": [["Nb", "4a", 0, 0, 0], ["Mn", "16e", 0.6233, 0.6233, 0.6233], ["Fe", "4c", 0.25, 0.25, 0.25]], "relaxed_in": "r²SCAN", "before_relaxation": {"source": "a calculated one from the Alexandria database", "space_group": "F-43m", "cell": {"a": 6.66}, "sites": [["Nb", "4a", 0, 0, 0], ["Mn", "16e", 0.6237, 0.6237, 0.6237], ["Fe", "4c", 0.25, 0.25, 0.25]]}}, "notes_on_the_results": {"notes": ["In its magnetic order, a distortion strains the crystal by up to 0.6% and shifts atoms by up to 0.04 Å, which is averaged out in the structure that is given."]}, "run_times": {"relaxation_and_ground_state": ["The learned potential PET-OMat, first guess at the structure, which DFT may not use (6 atoms): 9 s on 4 vCPUs (AMD EPYC).", "r²SCAN single point, 4 runs (6 atoms, spin-polarised): from 22 s (5×5×5 k-mesh) to 44 s (8×8×8 k-mesh, light settings) on 4 vCPUs (Intel Xeon), summing to 2.1 min.", "r²SCAN relaxation, 2 runs (6 atoms, 8×8×8 k-mesh, spin-polarised): 33 s (5 steps) and 39 s (6 steps) on 4 vCPUs (Intel Xeon).", "r²SCAN relaxation, 3 runs (spin-polarised): from 25 s (12 atoms, 216 k-points, 8 steps) to 61 s (12 atoms, 256 k-points, 8 steps) on 16 vCPUs, summing to 2.1 min.", "r²SCAN single point, 17 runs: from 9 s (6 atoms, 8×8×8 k-mesh, light settings) to 80 s (12 atoms, 256 k-points, spin-polarised, light settings) on 4 vCPUs (Intel Xeon), summing to 9.1 min.", "r²SCAN single point, 2 runs (12 atoms, spin-polarised): 18 s (256 k-points, light settings) and 20 s (500 k-points) on 16 vCPUs (Intel Xeon).", "r²SCAN single point with band energies (12 atoms, 500 k-points, bands at 149 k-points, spin-polarised): 28 s on 16 vCPUs (AMD EPYC).", "Together these used 1.7 vCPU-hours."]}}